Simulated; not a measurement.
{"formula": "YIrSn2", "space_group": "Cmcm", "property": "optical response and colour of a metal", "method": {"name": "r²SCAN", "program": "dft", "known_error": "In our tests on 21 metals, its reflectance near 633 nm missed the measured one by 4 percentage points in the median, but by 19 to 28 in copper, TiN and AuAl₂, and in an earlier test by 38 in VN."}, "notes": ["The spectrum is that of independent particles, without local fields or spin–orbit coupling. The free electrons' damping isn't calculated, but taken as 0.1 eV. The transitions between bands are smeared by 0.1 eV, and their lifetimes, which would smooth peaks and dips, are left out.", "A reflectance is a flat surface's at normal incidence, and the colour is that of its mirror reflection in daylight. They and ε are means over polarisations. The film is free-standing and has that mean ε, and the sunlight is AM1.5G. The sphere is far smaller than the wavelength, and a value for a range is a mean over photon energy.", "The lowest plasmon is taken as the first energy at which ε₁ rises through zero with an ε₂ under 2, or under 5 if that zero is sharp. The strongest peak of energy loss can lie far higher. Over 8 eV ε₁ often grazes zero, so the plasmon can be many eV wide, and another zero could have counted. Its energy hasn't been tested against measurement."], "structure": {"cell": {"a": 4.384, "b": 10.763, "c": 7.409}, "sites": [["Y", "4c", 0, 0.0736, 0.25], ["Ir", "4c", 0, 0.7973, 0.25], ["Sn", "8f", 0, 0.3596, 0.0434]], "relaxed_in": "r²SCAN", "starting_structure": "a calculated one from the Alexandria database"}, "values": {"unscreened_plasma_energy_of_free_electrons_eV": 3.56, "least_unscreened_plasma_energy_over_polarisations_eV": 3.22, "polarisation_of_plasmon_and_onset": "along a", "lowest_plasmon_eV": 15.62, "interband_onset_eV": null, "reflectance_percent": {"450 nm": 46, "550 nm": 49, "633 nm": 53, "650 nm": 53}, "permittivity_at_633_nm": {"ε1": 2.4, "ε2": 21}, "interband_ε2": {"0.5 eV": 23, "0.75 eV": 26, "1 eV": 23, "1.25 eV": 20, "1.5 eV": 26, "2 eV": 21, "3 eV": 14, "5 eV": 11}, "colour_CIELAB": {"L*": 76, "a*": 3, "b*": 4, "C*": 5}, "sunlight_absorbed_by_an_opaque_piece_percent": 48, "daylight_through_a_10_nm_film_percent": 26, "width_of_hyperbolic_range_eV": 0.0, "absorption_of_a_small_sphere_in_water_um2_per_um3": {"400 to 700 nm": 14, "700 to 1350 nm": 4.7}, "mean_interband_ε2_from_800_to_2500_nm": 23}, "ground_state": {"method": "r²SCAN", "program": "dft", "energy_above_hull_meV_per_atom": 33, "magnetic_order": "none"}, "notes_on_the_results": {"notes": ["The free electrons' plasma energy is 3.56 eV (3.8 along a, 3.6 along b and 3.2 along c). The plasmon is given for light polarised along a, where the crystal conducts best. That polarisation's ε₁ first rises through zero at 1.00 eV, but with an ε₂ of 14 that is too damped to count as a plasmon. The lowest zero that is sharp, or has little loss, is the plasmon at 15.62 eV.", "Up to 8 eV, the mean ε₂ of the transitions between bands has local peaks of 29 at 0.8 eV and 27 at 1.6 eV. For light polarised along a, the ε₂ of the transitions between bands is already over 1 at 0.3 eV, the lowest energy that is looked at, so no onset is given. A clear window, in which it stays under 1 just above the plasmon, is looked for only where the plasmon lies under 5 eV.", "At 633 nm, by axis, ε is 3.7 + 20i along a, −2.8 + 25i along b and 6.2 + 19i along c. Depending on the polarisation, it reflects 51% along a, 60% along b and 49% along c, a contrast of 11 points.", "The absorption of a small sphere of it in water has no strong, clear peak between 0.5 and 5 eV, but rises to 48 μm² per μm³ by 5 eV. The sphere's plasmon needs ε₁ near −3.5 and a small ε₂.", "From 3.63 eV to 4.90 eV, ε₁ is negative for one polarisation and positive for another, and that is the widest of several such stretches. But to count as hyperbolic it has to be larger in size than ε₂ in both, and no such range is 0.05 eV wide. Within that stretch it comes nearest at 3.92 eV, where ε is 4.0 + 14i along a, −1.7 + 11i along b and −4.4 + 15i along c."]}, "run_times": {"this_property": ["r²SCAN single point with independent-particle optics (8 atoms, 320 k-points, 80-point k-mesh for the optics, 127 bands, k·p interpolation between the k-points): 3.3 min on 4 vCPUs (Intel Xeon)."]}}